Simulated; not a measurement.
{"formula": "CaB2O4", "space_group": "Pbcn", "property": "band gap", "method": {"name": "HSE06, without phonons or spin–orbit coupling, but for the values that name the coupling", "program": "dft"}, "notes": ["Coordinates of k are in the reciprocal axes of the conventional cell.", "The remaining notes are on the crystal's structure and ground state.", "A real form can lie above another if it is made at high pressure or temperature. DFT can also misrank two forms, as r²SCAN puts rutile above anatase, and hcp Co above bcc."], "caution": "The crystal's structure or ground state is in some doubt; see the notes after the results.", "values": {"band_gap_eV": 7.13, "gap_type": "indirect", "valence_top_at": "zone-boundary point k = (0, 0.5, 0)", "conduction_bottom_at": "Γ", "least_direct_gap_eV": 7.29, "least_direct_gap_at": "Γ", "band_gap_with_spin_orbit_eV": 7.12}, "structure": {"cell": {"a": 11.601, "b": 4.284, "c": 6.19}, "sites": [["Ca", "4c", 0, 0.2258, 0.25], ["B", "8d", 0.1924, 0.3287, 0.6263], ["O", "8d", 0.0864, 0.2278, 0.5906], ["O", "8d", 0.2079, 0.3482, 0.1493]], "relaxed_in": "r²SCAN", "starting_structure": "a measured one from the Crystallography Open Database"}, "ground_state": {"method": "r²SCAN", "program": "dft", "energy_above_hull_meV_per_atom": 22, "band_gap_eV": 5.97, "magnetic_order": "none"}, "notes_on_the_results": {"notes": ["The gap with spin–orbit coupling is HSE06's, less the 0.01 eV that the coupling takes from the gap in r²SCAN on this structure.", "The remaining notes are on the crystal's structure and ground state.", "The crystal lies 22 meV per atom above another structure of this formula, a measured one (COD 9009534) in space group Pccn."], "on_the_method": {"known_error": "In our tests on 19 crystals other than halides to which it gave over 6 eV, HSE06 missed the measured gap, mostly an edge of absorption, by 0.65 eV on average, and was usually too narrow."}}, "run_times": {"this_property": ["HSE06 single point with band energies (28 atoms, 30 k-points, bands at 2 k-points): 24 s on 16 vCPUs (AMD EPYC).", "r²SCAN+SOC single point with band energies (28 atoms, 36 k-points, with a search for the band edges over many further k-points): 17 s on 16 vCPUs (AMD EPYC).", "Together these used 11 vCPU-minutes.", "Of these, the runs added for a study of the band edges with spin–orbit coupling (methods run: r²SCAN+SOC) used 4.5 vCPU-minutes.", "A calculation may also rest on runs that weren't added for it."]}}